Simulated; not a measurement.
{"formula": "LaMnNiSi2", "space_group": "I-4m2", "property": "magnetic moments under pressure", "method": {"name": "r²SCAN, from cells of slightly less and more volume with the shape and atoms relaxed, at 0 K", "program": "dft", "known_error": "In our tests of r²SCAN on three strongly magnetic metals, the net moment's fall with pressure was within 12% of the measured one in two of them, but three times too small in YFe₂, and in 29 crystals whose d ln m/d ln V was 1 or more, another meta-GGA found no magnetic order in half, and typically differed by a factor of two in the rest."}, "notes": ["The remaining notes are on the crystal's structure and ground state.", "r²SCAN can give a metal moments that are too large, or that the real one lacks, and can choose the wrong order."], "values": {"log_moment_slope_with_log_volume": 0.59, "hydrostatic_bulk_modulus_GPa": 108}, "structure": {"cell": {"a": 4.142, "c": 10.095}, "sites": [["La", "2a", 0, 0, 0], ["Mn", "2c", 0, 0.5, 0.25], ["Ni", "2d", 0, 0.5, 0.75], ["Si", "4e", 0, 0, 0.3759]], "relaxed_in": "r²SCAN", "starting_structure": "a calculated one from the Open Quantum Materials Database"}, "ground_state": {"method": "r²SCAN", "program": "dft", "energy_above_hull_meV_per_atom": 12, "magnetic_order": "ferromagnetic"}, "notes_on_the_results": {"notes": ["With 2% less and more volume (steps of 0.02 in ln V), and the shape and atoms relaxed, in the same magnetic order, the pressure changes by +2.26 and −2.08 GPa, which is a bulk modulus of 108 GPa. Each 1% of volume changes a by 0.31% and c by 0.38%.", "The integral of the spin density's size, which is 0.93 μB per atom, changes by −1.24% when squeezed and by +1.14% when stretched, so d ln m/d ln V is 0.59. The net moment changes by −0.048 and +0.042 μB per formula unit."]}, "run_times": {"this_property": ["r²SCAN relaxation in a fixed cell, 7 runs (5 atoms, 972 k-points, spin-polarised): from 11 s (2 steps) to 18 s (3 steps) on 16 vCPUs, summing to 99 s."]}}